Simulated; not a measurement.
{"formula": "Ba3Pt8Ag", "space_group": "R3m", "property": "plasma frequency and Fermi velocity", "method": {"name": "r²SCAN", "program": "The DFT code and BoltzTraP2 26.3.1", "known_error": "In our tests on 28 metals, its plasma frequencies missed the measured ones by 13% in the median and were mostly too high, most of all in the magnets Fe and FeSn, at 1.7 and 2.6 times the measured."}, "notes": ["BoltzTraP2 interpolated the bands from 98 irreducible k-points. The sums over the Fermi surface are at 300 K, without spin–orbit coupling. The plasma frequency is Drude's, unscreened. All electrons are taken to have one mean free path λ, which isn't calculated. Correlations that make electrons heavier are left out."], "structure": {"cell": {"a": 5.559, "c": 27.254}, "sites": [["Ba", "3a", 0, 0, 0], ["Ba", "3a", 0, 0, 0.1272], ["Ba", "3a", 0, 0, 0.5071], ["Pt", "3a", 0, 0, 0.3146], ["Pt", "3a", 0, 0, 0.8151], ["Pt", "9b", 0.1661, 0.8339, 0.9008], ["Pt", "9b", 0.1681, 0.8319, 0.396], ["Ag", "3a", 0, 0, 0.631]], "relaxed_in": "r²SCAN", "starting_structure": "a calculated one from the Alexandria database"}, "values": {"plasma_frequency_eV": 3.92, "rms_fermi_velocity_1e5_m_per_s": 4.31, "resistivity_times_mean_free_path_1e-16_ohm_m2": 15.5, "lowest_plasma_frequency_eV": 3.83, "highest_plasma_frequency_eV": 4.11, "resistivity_times_mean_free_path_along_best_axis_1e-16_ohm_m2": 13.4, "resistivity_times_mean_free_path_along_worst_axis_1e-16_ohm_m2": 16.8}, "ground_state": {"method": "r²SCAN", "program": "dft", "energy_above_hull_meV_per_atom": 26, "magnetic_order": "none"}, "notes_on_the_results": {"notes": ["The plasma frequency is 3.83 eV in the ab plane and 4.11 along c, with a root mean square of 3.92. On their own k-mesh, these sums have 0.64 states per eV and atom at the Fermi level.", "The resistivity times λ is 16.8 × 10⁻¹⁶ Ω m² in the ab plane and 13.4 along c, with a harmonic mean of 15.5."]}, "run_times": {"this_property": ["r²SCAN single point with band energies (12 atoms, 196 k-points, bands at 42 k-points): 55 s on 4 vCPUs (Intel Xeon).", "r²SCAN single point with band energies, 2 runs (12 atoms, 196 k-points): 25 s (bands at 98 k-points) and 86 s (bands at 320 k-points) on 16 vCPUs (Intel Xeon).", "BoltzTraP2, band interpolation and Boltzmann transport, 2 runs (12 atoms, 7 bands): 5 s (42 irreducible k-points) and 6 s (98 irreducible k-points) on 4 vCPUs (AMD EPYC).", "Together these used 34 vCPU-minutes."]}}